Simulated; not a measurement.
{"formula": "Mn2SbAs", "space_group": "P-6m2", "property": "relaxed structure and formation energy", "method": {"name": "r²SCAN", "program": "dft", "known_error": "On magnetic metals in our tests, it missed measured formation enthalpies by 0.08 eV per atom and volumes by 2% on average. Its competing phases and elements may have used any of our builds. Put on one zero, their energies agreed within 0.13 meV per atom in nine of ten, but about one magnetic run in fifty ended in another state."}, "notes": ["A learned potential took the relaxation's first steps, and DFT finished it. No distortion of lower symmetry was looked for, except any that an order of spins or orbitals brings, so the crystal may be unstable against one.", "The values with spin–orbit coupling rest on a further run, with no atom moved and the spins started along c. All the others leave it out.", "The hull is built from a list of measured and predicted phases of these elements, in the same method. Most of those were relaxed by a learned potential and then loosely by DFT, which in a few left the potential's cell as it was.", "In our tests the cohesive energies of 22 transition metals missed by 0.4 eV per atom on average, and a compound carries its elements' errors in proportion.", "The states at the Fermi level are averaged over about 0.1 eV.", "Our list of phases has no other structure of this formula, so none was compared.", "The relaxed crystal is itself among the listed phases, one from the Materials Project.", "r²SCAN can give a metal moments that are too large, or that the real one lacks, and can choose the wrong order.", "r²SCAN's large moments on Mn made several metals' volumes over 5% too large in our tests."], "values": {"formation_energy_eV_per_atom": -0.303, "energy_above_hull_meV_per_atom": 38, "cohesive_energy_eV_per_atom": 3.27, "band_gap_eV": 0.0, "states_at_fermi_level_per_eV_per_atom": 0.42, "unenhanced_sommerfeld_coefficient_mJ_per_K2_per_mol_of_atoms": 0.99, "density_g_per_cm3": 6.49, "volume_Å3_per_atom": 19.62, "magnetic_order": "ferromagnetic", "kind_of_order_is_decided_in_this_method": true, "net_moment_μB_per_formula_unit": 7.47, "formation_energy_with_spin_orbit_eV_per_atom": -0.303, "band_gap_with_spin_orbit_eV": 0.0, "states_at_fermi_level_with_spin_orbit_per_eV_per_atom": 0.44, "dimensions_of_bonding": 3, "is_polar": false, "nearest_neighbours_Å": {"Mn–As": 2.66, "Mn–Sb": 2.75}, "neighbours": {"Mn": "3 As at 2.66 Å, 3 Sb at 2.75 Å and 2 Mn at 2.77 and 3.11 Å", "Sb": "6 Mn at 2.75 Å [distorted trigonal prism]", "As": "6 Mn at 2.66 Å [distorted AsMn₆ trigonal prism]"}, "shortest_distances_of_other_pairs_Å": {"Sb–Sb": 3.93}, "lowest_mixture_of_other_formulas": [{"formula": "MnAs", "space_group": "P6_3/mmc", "share_of_atoms": 0.5, "formation_energy_eV_per_atom": -0.446, "structure_is_from": "the Materials Project"}, {"formula": "MnSb", "space_group": "P6_3/mmc", "share_of_atoms": 0.5, "formation_energy_eV_per_atom": -0.235, "structure_is_from": "the Materials Project"}], "energy_above_that_mixture_meV_per_atom": 38}, "structure": {"cell": {"a": 3.926, "c": 5.88}, "sites": [["Mn", "2g", 0, 0, 0.2648], ["Sb", "1c", "1/3", "2/3", 0], ["As", "1f", "2/3", "1/3", 0.5]], "relaxed_in": "r²SCAN", "before_relaxation": {"source": "a calculated one from the Materials Project", "space_group": "P-6m2", "cell": {"a": 3.932, "c": 5.868}, "sites": [["Mn", "2g", 0, 0, 0.2647], ["Sb", "1c", "1/3", "2/3", 0], ["As", "1f", "2/3", "1/3", 0.5]]}}, "notes_on_the_results": {"notes": ["Through its 3 As, Mn shares a face with 1 Mn, and corners with 12 Mn (Mn–As–Mn 95 to 129°). That count leaves out Sb.", "The formation energy is relative to antiferromagnetic δ-Mn (lower in r²SCAN than its usual form), rhombohedral Sb and black As (not its usual form)."]}, "run_times": {"relaxation_and_ground_state": ["The learned potential PET-OMat, first guess at the structure, which DFT may not use (4 atoms): 11 s on 4 vCPUs (AMD EPYC).", "r²SCAN single point, 10 runs (spin-polarised): from 8 s (4 atoms, 180 k-points) to 20 s (8 atoms, 400 k-points, light settings) on 4 vCPUs (AMD EPYC), summing to 2.5 min.", "r²SCAN single point, 2 runs (8 atoms, spin-polarised): 11 s (540 k-points) and 18 s (1,734 k-points) on 16 vCPUs (AMD EPYC).", "r²SCAN relaxation, 2 runs (4 atoms, 700 k-points, spin-polarised): 14 s (2 steps) and 30 s (7 steps) on 4 vCPUs (AMD EPYC).", "r²SCAN relaxation, 4 runs (spin-polarised): from 10 s (8 atoms, 240 k-points, 6 steps) to 30 s (4 atoms, 3,468 k-points, 6 steps) on 16 vCPUs (AMD EPYC), summing to 71 s.", "r²SCAN single point with band energies (4 atoms, 3,468 k-points, bands at 222 k-points, spin-polarised): 11 s on 16 vCPUs (AMD EPYC).", "r²SCAN single point with density of states (4 atoms, 2,250 k-points, spin-polarised): 34 s on 4 vCPUs (AMD EPYC).", "r²SCAN+SOC single point with density of states (4 atoms, 2,250 k-points): 28 s on 16 vCPUs (AMD EPYC).", "Together these used 53 vCPU-minutes."]}}